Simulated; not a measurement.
{"material": "amorphous Al₅₆Hf₃₄Ti₁₀ oxide", "nominal_atomic_percent": {"Al": 20.59, "Hf": 12.5, "O": 63.24, "Ti": 3.68}, "how_its_cells_were_made": "The learned potential PET-MAD-S 1.6 cooled 6 melts of about 99 atoms (starting temperature 3900 to 4400 K) at 86 to 97 K/ps, with its pressure corrected to DFT's, to 45% of their starting temperature, and then to 300 K in a few ps. VASP, in r²SCAN+rVV10 without spin, then relaxed each glass's atoms and volume at 0 K. Springs kept the hot anions from pairing. So fast a quench leaves more disorder than a real glass has, and the composition may really crystallise or unmix.", "cell": "Number 6 of 6. One cell's values scatter about the glass's.", "atoms_in_the_cell": {"Al": 20, "Hf": 12, "O": 62, "Ti": 4}, "structure": {"method": "A learned potential's quench, last relaxed in r²SCAN+rVV10 by our DFT code.", "cubic_cell_side_angstrom": 10.488, "positions_angstrom": {"Al": [[9.3, 7.5, 2.76], [6.31, 0.15, 9.6], [7.23, 6.93, 4.9], [10.31, 0.2, 2.13], [5.91, 0.69, 4.38], [0.59, 9.24, 8.7], [3.41, 10.24, 5.01], [4.66, 10.43, 1.95], [3.66, 9.93, 8.05], [7.46, 3.69, 4.66], [8.27, 8.46, 10.19], [6.05, 9.24, 6.8], [3.79, 6.1, 0.76], [5.46, 8.13, 10.34], [4.47, 3.18, 4.27], [4.7, 7.85, 2.76], [1.77, 1.49, 1.21], [1.38, 2.9, 3.76], [0.28, 6.87, 0.63], [2.39, 7.23, 9.15]], "Hf": [[0.0, 9.27, 5.04], [9.38, 4.26, 1.74], [9.6, 1.06, 9.85], [7.25, 6.14, 7.8], [1.87, 5.88, 3.63], [7.73, 1.21, 6.58], [4.5, 2.88, 7.88], [7.11, 1.77, 1.59], [6.27, 5.14, 2.21], [0.39, 1.51, 6.81], [1.2, 4.14, 9.73], [2.24, 4.42, 6.52]], "O": [[6.78, 10.14, 5.47], [1.41, 2.72, 5.51], [8.1, 3.16, 2.99], [5.89, 4.84, 8.38], [1.0, 7.51, 4.89], [10.13, 5.29, 0.12], [7.17, 7.33, 9.34], [4.52, 8.86, 1.26], [4.45, 4.56, 1.24], [8.87, 3.06, 5.78], [8.73, 7.76, 4.44], [7.37, 3.91, 0.7], [6.5, 2.43, 7.71], [9.53, 0.47, 5.72], [7.7, 5.29, 5.64], [9.33, 6.34, 7.35], [9.17, 1.7, 7.97], [0.86, 7.88, 9.84], [0.44, 6.76, 2.4], [2.08, 5.82, 0.11], [2.88, 3.99, 8.42], [1.68, 10.38, 5.41], [7.52, 1.59, 9.98], [0.45, 3.58, 7.78], [5.84, 4.41, 4.07], [6.57, 7.57, 6.48], [9.38, 9.56, 9.37], [5.6, 6.72, 1.15], [2.91, 3.75, 3.53], [9.19, 7.79, 0.99], [10.32, 2.83, 0.19], [6.66, 2.14, 5.04], [0.84, 0.55, 8.48], [6.9, 9.37, 0.21], [2.85, 5.83, 5.33], [5.38, 0.94, 0.53], [6.29, 0.28, 2.75], [2.38, 2.92, 0.38], [5.02, 9.42, 9.03], [2.36, 8.84, 8.31], [0.84, 1.54, 2.79], [4.32, 9.57, 6.43], [8.31, 5.81, 2.5], [0.45, 4.24, 3.05], [8.86, 0.82, 1.45], [0.33, 5.16, 5.72], [4.25, 1.3, 4.58], [3.31, 6.69, 2.48], [8.35, 4.38, 8.41], [6.03, 7.02, 3.62], [3.33, 1.1, 1.82], [3.63, 1.17, 8.03], [5.39, 2.7, 2.44], [10.17, 9.28, 3.06], [4.05, 3.52, 6.04], [1.68, 6.17, 7.84], [0.75, 0.22, 0.61], [4.14, 9.38, 3.63], [5.14, 3.02, 9.84], [6.99, 10.31, 7.92], [4.04, 7.08, 9.75], [0.01, 8.64, 7.04]], "Ti": [[4.27, 2.69, 0.93], [6.96, 3.5, 9.27], [0.48, 6.88, 6.62], [9.46, 4.43, 6.82]]}}, "density": {"method": "The volume that VASP's r²SCAN+rVV10 gave after the learned potential's quench.", "known_error": "It was 4% from the measured density (root mean square) in 45 oxide glasses and dense films.", "g_per_cm3": 5.56}, "thermal_conductivity": {"method": "Calculated by the harmonic theory of Allen and Feldman, in r²SCAN+rVV10 without spin, by our plane-wave PAW DFT code. That relaxed the cell's atoms again at its volume, to 0.003 eV/Å, and found its force constants by perturbation theory, at 500 eV and Γ. They were interpolated to 4×4×4 wavevectors, with the long-ranged forces of the Born charges. A mode's diffusivity sums its couplings to the others by the heat flux, and we gave that sum's delta function a Gaussian's standard deviation of 1.4 meV, which is four spacings of the lower half of the modes. The modes have Bose–Einstein statistics, and the structure is frozen at every temperature. Anharmonicity, the long free paths of sound waves, any electrons' heat and a film's interfaces are left out.", "known_error": "It usually reads low, and it failed its check on films. For about 55 bulk oxide glasses at room temperature, it gave a median 0.8 of the measured value, and 0.65 to 1.1 for eight in ten. About a quarter of those were measured as diffusivities, which we multiplied by our own heat capacities. For 19 oxide and nitride films the median was 0.8 too, but that range was 0.5 to 1.6, and it predicted the changes between one laboratory's films no better than assuming none. In–Zn and In–Ga–Zn oxides read 0.45 to 0.75, and no oxide of Hf or Zr could be checked. Other temperatures are nearly unchecked, and the cold values can be much lower still, as Si₃N₄'s was at 100 K.", "at_300_k_w_per_m_k": 0.954, "along_x_y_and_z_at_300_k_w_per_m_k": [0.971, 0.964, 0.926], "by_temperature_w_per_m_k": {"100 K": 0.391, "150 K": 0.59, "200 K": 0.747, "250 K": 0.866, "300 K": 0.954, "400 K": 1.07, "500 K": 1.13, "600 K": 1.17}}, "dielectric_response": {"method": "Perturbation theory in r²SCAN+rVV10 by our DFT code, on a shifted 2×2×2 mesh, with the ions' part from the harmonic modes at Γ. One soft mode can dominate that part in a cell.", "known_error": "These weren't themselves checked against measurements. In 356 oxide cells both constants were a median 2% above those of a method in VASP, whose static constant erred by about 25% against measured oxides. That one was 1.6 to 1.8 times too high for five of nine films with much La or Zr, and only 0.4 to 0.6 of the four highest measured constants, those of Nb₂O₅, SrTa₂O₆, LaLuO₃ and a bismuth borate.", "electronic_dielectric_constant": 3.57, "static_dielectric_constant": 13.7, "mean_born_charges_e": {"Al": 2.94, "Hf": 4.63, "O": -2.14, "Ti": 4.53}}, "run_times": ["r²SCAN+rVV10 relaxation, perturbation theory with a field and Allen–Feldman sums in our DFT code (98 atoms): 522 s on 16 vCPUs (AMD EPYC)."]}